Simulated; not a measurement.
{"formula": "LaAgMo2O8", "space_group": "I-4", "property": "refractive index and optical absorption", "method": {"name": "r²SCAN by independent particles, moved to HSE06's gap, without excitons, local fields, phonons or spin–orbit coupling", "program": "dft", "known_error": "In our tests on 54 crystals with direct gaps over 1.2 eV, it missed the refractive index measured below the gap by 3% on average, while Abbe numbers were about a quarter too high, and absorption near the edge was often only half the measured."}, "notes": ["r²SCAN misplaces the f levels of La, so the transitions from or to them are unreliable.", "The onsets share the error of HSE06's gap. In our tests on 35 oxides of early transition metals to which it gave over 4 eV, HSE06's gap was always wider than the measured one, mostly an edge of absorption, by 1.0 eV on average.", "Coordinates of k are in the reciprocal axes of the conventional cell.", "The remaining notes are on the crystal's structure and ground state.", "r²SCAN puts Cu's and Ag's filled d levels too high, so such a compound's gap is typically 0.8 to 1.5 eV too narrow, and can close."], "caution": "Some of these results are doubtful; see the notes after them.", "structure": {"cell": {"a": 5.372, "c": 11.588}, "sites": [["Ag", "2a", 0, 0, 0], ["La", "2c", 0, 0.5, 0.25], ["Mo", "2b", 0, 0, 0.5], ["Mo", "2d", 0, 0.5, 0.75], ["O", "8g", 0.1407, 0.2336, 0.4133], ["O", "8g", 0.1482, 0.7372, 0.832]], "relaxed_in": "r²SCAN", "starting_structure": "a calculated one from the Alexandria database"}, "values": {"refractive_index_at_long_wavelengths": 2.15, "electronic_permittivity": 4.63, "refractive_index_at_589_nm": 2.22, "refractive_index_at_589_nm_by_polarisation": {"across c": 2.24, "along c": 2.17}, "birefringence_at_long_wavelengths": 0.059, "birefringence_at_589_nm": 0.068, "abbe_number": 24, "onset_of_direct_absorption_at_1_per_μm_eV": 4.07, "onset_above_band_gap_eV": 0.06, "onset_of_direct_absorption_at_10_per_μm_eV": 4.39, "direct_absorption_at_589_nm_per_μm": 0, "efficiency_of_an_ideal_solar_cell_0.5_μm_thick_by_direct_absorption_percent": 0.0}, "ground_state": {"method": "r²SCAN", "program": "dft", "energy_above_hull_meV_per_atom": 0, "magnetic_order": "none"}, "notes_on_the_results": {"notes": ["Every transition is moved up by 1.19 eV, which makes the least direct gap 4.07 eV, as in HSE06. The band gap in HSE06 is 4.01 eV, and without phonons nothing is absorbed between the two.", "The transition across r²SCAN's least direct gap, at a point near k = (0.04, 0.02, 0.83), is weak: its Kane energy 2|p|²/m is 0.43 eV, as a mean over polarisations (0.38 across c and 0.55 along c). That is summed over the 3 transitions within about 0.03 eV of the lowest. The first transition at that point whose mean Kane energy is 1 eV or more lies 2.34 eV higher.", "The polarisations' onsets lie close together: their spread, from where one reaches 1 per μm to where all do, is 0.01 eV.", "Up to 11 eV, the mean ε₂, smoothed, has peaks of 3.5 at 5.0 eV, 6.8 at 6.1 eV and 6.4 at 9.1 eV.", "Spin–orbit coupling, which is left out, narrows the least direct gap by 0.16 eV, and may move the onsets by as much."]}, "run_times": {"this_property": ["HSE06 single point with band energies (12 atoms, 75 k-points, bands at 7 k-points): 35 s on 16 vCPUs (AMD EPYC).", "r²SCAN single point with independent-particle optics, 2 runs (12 atoms, 128 k-points): 24 s (1 k-point for the optics, 42 empty bands) and 2.7 min (59 empty bands) on 4 vCPUs (AMD EPYC).", "Together these used 22 vCPU-minutes."]}}